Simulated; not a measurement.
{"title": "Selective deposition: Mo(PhEt)₂ [bis(ethylbenzene)molybdenum] on a layer of the inhibitor SiMe₂(NMe₂)₂ [bis(dimethylamino)dimethylsilane] on bare Mo(110)", "layer": {"each_molecule_binds_by": "SiMe₂(NMe₂)₂ → SiC₆H₁₇N₂* + ½ H₂", "molecules_in_the_full_cell": 3, "molecules_per_nm2": 2.0, "note": "The layer is taken as given here, whether or not it would form and last at a process's temperature."}, "notation": "A star marks what is bound to the surface, and an inhibitor's group is written as its formula in square brackets.", "series": [{"series": "Selective deposition: Mo(PhEt)₂ [bis(ethylbenzene)molybdenum] on a layer of SiMe₂(NMe₂)₂ [bis(dimethylamino)dimethylsilane] on each surface", "what_changes": "the surface"}, {"series": "Selective deposition: each precursor on a layer of SiMe₂(NMe₂)₂ [bis(dimethylamino)dimethylsilane] on bare Mo(110)", "what_changes": "the precursor"}, {"series": "Selective deposition: Mo(PhEt)₂ [bis(ethylbenzene)molybdenum] on a layer of each inhibitor on bare Mo(110)", "what_changes": "the inhibitor"}], "method": {"slab": "The slab was cut from the bulk crystal, with 4 atomic layers. The lowest 2 are held at the bulk's places. Its pattern was then repeated in a wider cell. Learned potentials proposed the layer's packing. For this record DFT relaxed all but the 44 held atoms of the slab's 166 (Mo₈₈Si₃C₁₈H₅₁N₆), in a periodic cell of 12.96 by 13.34 Å at 117° (1.54 nm²) that is 32.5 Å high. Those atoms and that height are the full layer's.", "dft": "Plane-wave PAW DFT, with a cutoff of 510 eV (around which the plane waves fade out), a 2×2 mesh of k-points shifted from Γ by 0.5 and 0.5 of a step, Gaussian smearing of 0.2 eV and a dipole correction. Each gas is one molecule in a box, at the same cutoff. Structures were converged on r²SCAN+rVV10's own forces, to 0.05 eV/Å, or at worst 0.1, unless a doubt says otherwise, by our optimiser, in which a learned potential only chooses the next point. Each energy is then a single point with a search for lower electronic states, magnetic ones included. The values in optB88-vdW and rev-vdW-DF2 are such single points on r²SCAN+rVV10's structures, and not those methods' own minima or saddles.", "search": "The structures were proposed by the potential PET-MAD (PET-MAD-S 1.6, learned from r²SCAN without spin), with D3(BJ) added. For binding, the whole precursor was dropped on the layer from up to 30 starts, and the lowest were briefly annealed with the layer. A reaction's own start counts as bound too, unless the potential's way in to it has a hump that would hinder it. A lower start behind such a hump is noted, or listed as a reaction if it binds by over 1.8 eV. Each search's energies count from the lowest, in DFT, of a few forms of the layer alone, among them any lower one that it had itself made. These reactions were searched, unless a note says otherwise: the sort that is fastest on the clean face and up to two others, at the roomiest places that the layer leaves, and the likeliest of a few sorts of attack on the inhibitor. For each, the precursor was lowered into the layer from up to 30 starts, held with its bonds half made, and annealed. The lowest structures were climbed to saddles, or scanned along those bonds. Where the top was low, the precursor was also drawn back out by stages, to look for a higher point on its way in. DFT then converged the best path's top and its products, but didn't follow the path between them. A saddle has a negative curvature in DFT along the reacting bonds, and may have soft unstable motions besides. Where none was reached, the top is a structure that springs held, without the springs' energy, which can lie above or below the true saddle. Where the way in has a top too, the values are for the one whose free energy at 500 K is estimated to be higher, and each rate takes whichever is higher by its own method and temperature. A second learned potential also annealed some of the best structures, and its structure is used where DFT found that clearly lower. A lower pose or path, or another reaction altogether, may exist.", "warnings": "The optimiser's points go through the program's interface for dynamics, which can warn of a trajectory's energy whenever the search jumps to an unrelated structure. A real change of electronic state at a given structure shows against its single point, and is then listed as a doubt.", "states": "All of these are r²SCAN+rVV10's, unless a key names another method. An atom's number is its place in the cell, and a bonded neighbour is any atom within about 1.3 times the sum of the covalent radii, which at a saddle can be a mere contact. Energies count from the surface before the step, with any arriving gas far away. The dipole is the whole cell's, and is positive where its positive end is on top. The room above a site is the mean distance to the inhibitors' nearest heavy atom from points 1.5, 3 and 4.5 Å above it, each counted up to 6 Å. Positions are those of the precursor and the atoms that hold it, with the vacuum along +z.", "rates": "Rates are by transition-state theory, from each named method's energies on r²SCAN+rVV10's structures, with a value for each temperature. The spread is the range of the methods' logarithms. rev-vdW-DF2 and optB88-vdW are close kin, so their agreement shows little. Gases are ideal, with their translation, rigid rotation, symmetry number and spin. Estimated vibrations come from a rule of ours, which turns a gas's rigid motions into soft vibrations and is fitted to calculated ones, so their prefactors are only typical ones. On 919 calculated states, most of them outside that fit, it misses the free energy's thermal part by 12% on average (about 13-fold in a rate at 280 °C), and by far more with bulky ligands, so it's shifted to match a like calculated state where there is one. For a bulky precursor that is bonded or reacting on an insulator's layer, that shift instead comes from fits of ours to how tightly its structure is held, made on about 4,000 calculated states. With each face left out in turn, they miss those states' thermal part by 5% on average (about threefold in a rate at 250 °C). They're less sure in the most crowded states, and at a top that is no saddle. On a conductor's layer the same fits are used, and are less sure, since they were made on insulators. They're corrected there by half of their mean miss on the clean face, for that precursor or else for others. Every site is taken to cover 0.2 nm², to match the calculated one, to ignore its neighbours and to trap each molecule that strikes it while it's empty. Desorption follows from that by detailed balance. “At once” marks a constant over kT/h, about 10¹³ s⁻¹, where this theory fails and no spread is given. A reaction's rate is how fast an unreacted site is converted for good, if that were its only reaction. A product can fall back until its by-product leaves, or until a further step uses it up, which is assumed to take a second. Only the time that a site spends unreacted is counted, so a rate can exceed that step's. An H atom that splits off an arriving molecule on a metal is assumed not to return. The rate includes the wait for a molecule, so it can't exceed the collisions, and methods that all reach that limit may still differ on the barrier. Tunnelling, other conformers and a weakly bound molecule's free gliding are left out, so the spread isn't the whole error. These are single steps on an ideal face, and not rates of growth."}, "known_errors": ["This method's transition states missed our check against measurements: r²SCAN+rVV10 put 18 of 19, mostly of small molecules on silicon and metals, lower against the gas than experiments do, and was off by 0.38 eV on average (76% of their mean size, or 3.7 decades in a rate at 250 °C), and rev-vdW-DF2 by 0.30 eV (59%). A second check judged r²SCAN+rVV10's mean errors by pass marks that we fixed beforehand. Its measurements are mostly of small molecules, and its desorptions mostly of weakly bound ones, near 200 K. The 55 free-energy barriers to desorption from metals were 22% off, mostly too high, which passes, but is no better than guessing one value for all (rev-vdW-DF2 was 30% off, mostly too low, and misses). Without Au and Ag r²SCAN+rVV10's error is 32%, which would miss. The 31 on bare oxides and graphite were 18% off, which passes (rev-vdW-DF2 was 29% off, and misses). The 20 prefactors of desorption were 1.5 decades off, mostly too high, which only just passes, but is no better than guessing one value for all. The 16 free-energy barriers to a first reaction on metals were 26% off, mostly too low, which misses (rev-vdW-DF2 was 26% off, mostly too low, and misses). The 14 free-energy barriers to a layer's decomposition on metals were 51% off, mostly too high, which misses, and is no better than guessing one value for all (rev-vdW-DF2 was 50% off, and misses). The worst was four times too high, in a perfect layer that left its fragments no free site, and 3 more layers gave no value. The 10 chances that a precursor reacts at a collision were 4.2 decades off, too high in 8, which misses, and is no better than guessing one value for all (rev-vdW-DF2 was 4.0 decades off, too high in 8, and misses). About half of those references are our estimates from the dose that saturates a face, whereas the calculation is for its best site. The 12 chances that H₂ or CH₄ reacts at a collision with a metal were 1.6 decades off, too high in 12, which passes (rev-vdW-DF2 was 1.0 decades off, too high in 10, and passes). The 43 full layers' densities were 27% off, which misses. On metals the outcome was right for 42 of 43 molecules that react on heating, and 18 of 27 that leave whole, which misses. Another 5 of its slowest cases hadn't ended. No rate was checked for a precursor of Mo, Ru or Hf, on a native oxide, or for any precursor on a layer.", "The layer is one packing in a small periodic cell, on an ideal slab, and a missing molecule repeats in every cell. A real layer has a range of gaps, and boundaries and dirt, and can spread aside to make room. A co-reactant can also change it, as by hydrolysing a silane's remaining ligands. So these numbers don't say whether a real film grows. No barrier in a layer has been checked against a measurement.", "Forty cases on layers were searched again, from another seed and with twice the effort. In r²SCAN+rVV10, 76 bound states moved by 0.06 eV on average (5% of the binding), and three were lower by 0.2 to 0.9 eV. 126 reactions' tops moved by 0.15 eV (13% of their mean distance from the gas's level): 12 were lower by 0.2 to 1.3 eV, and 14 higher by 0.2 to 1.0. So the fastest rate at 250 °C moved over a hundredfold on 17 of 75 faces. Both searches share their potentials and their rules for sites, and can miss the same path.", "Outside the rates, energies are electronic ones, extrapolated to no smearing, with no zero-point, thermal or entropy terms and no spin–orbit coupling. They hold for this slab and coverage, and the slab's size wasn't varied for this case.", "These are calculated steps on ideal slabs, and no forecast of whether or where a film grows, even where the methods agree. A rule that we built on such steps called 22 of 50 published cases of selective deposition rightly (44%), where always saying “no selectivity” gets 25."], "on_the_full_layer": {"doubts": ["Some of these results are doubtful; see the notes after them."], "the_layer_alone": {"room_above_the_roomiest_site_Å": 2.1, "work_function_eV": 2.4, "dipole_e_Å": 2.09}, "binding": {"value": {"quantity": "adsorption energy of the whole precursor, which is negative where it binds", "eV": {"r²SCAN+rVV10": -0.87, "optB88-vdW": -1.08, "rev-vdW-DF2": -0.73}, "agreement": "The slab's 3 methods with dispersion agree on the sign, and span 0.35 eV, or 40% of r²SCAN+rVV10's value."}, "held_by": "no bond or hydrogen bond, going by distances", "shortest_distances_Å": {"its C to an inhibitor's H": 2.6}, "height_of_its_Mo_above_the_undisturbed_layer's_highest_heavy_atom_Å": 2.4, "bader_charge_of_the_bound_molecule_e": -0.01}, "reactions": [{"sort": "scission of one of its C–H bonds", "equation": "Mo(PhEt)₂ → C₁₆H₁₉Mo* + H*, by C–H scission"}, {"sort": "scission of its Mo–PhEt bond", "equation": "Mo(PhEt)₂ → Mo(PhEt)* + PhEt*"}, {"sort": "an attack at a lone pair of the inhibitor's N", "equation": "[C₆H₁₇N₂Si]* + Mo(PhEt)₂ → [C₆H₁₇N₂Si]Mo(PhEt)* + PhEt", "outcome": "DFT converged a saddle. On the way in between the inhibitors, the potential found no hump that lay above both its own top of the reaction and a level 1.1 eV under the gas.", "doubts": ["Some of these results are doubtful; see the notes after them."], "values": [{"quantity": "energy of the saddle, from the layer and the gas apart", "eV": {"r²SCAN+rVV10": 1.66, "optB88-vdW": 1.46, "rev-vdW-DF2": 1.83}, "agreement": "The slab's 3 methods with dispersion agree on the sign, and span 0.37 eV, or 22% of r²SCAN+rVV10's value."}, {"quantity": "barrier, from the bound precursor to the saddle", "eV": {"r²SCAN+rVV10": 2.54, "optB88-vdW": 2.54, "rev-vdW-DF2": 2.56}, "agreement": "The slab's 3 methods with dispersion span 0.02 eV, or 1% of r²SCAN+rVV10's value."}, {"quantity": "reaction energy with its last product in the gas, from the layer and the gas apart", "eV": {"r²SCAN+rVV10": 2.33, "optB88-vdW": 2.27, "rev-vdW-DF2": 2.4}, "agreement": "The slab's 3 methods with dispersion agree on the sign, and span 0.13 eV, or 6% of r²SCAN+rVV10's value."}], "states": [{"state": "the reaction's top", "energy_eV": 1.66, "lengths_Å": {"Mo167–N159": 2.94, "Mo167–C170": 3.07, "Mo167–C171": 3.51, "Mo167–C172": 3.24, "Mo167–C173": 2.42, "Mo167–C174": 2.21, "Mo167–C175": 2.5}, "height_of_its_Mo_above_the_undisturbed_layer's_highest_heavy_atom_Å": 1.0, "bonded_neighbours_Å": {"N159": "C158 1.47, C160 1.47, Si141 1.76", "Mo167": "9 C at 2.17 to 2.50", "C170": "C175 1.39, C171 1.43, C169 1.50", "C171": "H181 1.08, C172 1.37, C170 1.43", "C172": "H182 1.09, C171 1.37, C173 1.42", "C173": "H183 1.08, C172 1.42, C174 1.44, Mo167 2.42", "C174": "H184 1.08, C175 1.42, C173 1.44, Mo167 2.21", "C175": "H185 1.09, C170 1.39, C174 1.42, Mo167 2.50"}, "bader_charges_e": {"N159": -1.49, "Mo167": 1.12, "C170": -0.06, "C171": -0.05, "C172": -0.03, "C173": -0.16, "C174": -0.13, "C175": -0.1}, "work_function_eV": 2.62, "dipole_e_Å": 1.9}, {"state": "the surface without what leaves", "energy_eV": 2.33, "lengths_Å": {"Mo167–N159": 2.21}, "height_of_its_Mo_above_the_undisturbed_layer's_highest_heavy_atom_Å": 0.6, "bonded_neighbours_Å": {"N159": "C158 1.45, C160 1.46, Si141 1.79, Mo167 2.21", "Mo167": "H162 1.95, H165 2.02, 8 C at 2.17 to 2.50, N159 2.21"}, "bader_charges_e": {"N159": -1.49, "Mo167": 0.9}, "work_function_eV": 2.84, "dipole_e_Å": 1.71}], "notes_on_the_results": {"doubts": ["Its saddle wasn't followed down to the reactants and the products.", "In the learned potential its products didn't keep the equation's bonds while they lay together on the surface, so only their energy apart is given."]}}], "rates": {"celsius": [150, 250, 350], "gas_pressure_Pa": 10, "log10_collisions_with_a_site_per_second": [4.2, 4.1, 4.1], "the_whole_molecule": {"vibrations": "estimated", "entropy_of_adsorption_J_per_mol_K_at_250_C_and_1_bar": -202, "desorption": {"log10_prefactor_per_second_at_250_C": 18.4, "arrhenius_activation_energy_eV_at_250_C": {"r²SCAN+rVV10": 0.76, "rev-vdW-DF2": 0.62, "optB88-vdW": 0.97}, "log10_rate_constant_per_second": {"r²SCAN+rVV10": [9.4, 11.1, 12.3], "rev-vdW-DF2": [11.0, 12.5, "at once"], "optB88-vdW": [6.9, 9.1, 10.6], "spread": [4.1, 3.4, null]}}, "log10_share_of_sites_taken_if_it_did_not_react": {"r²SCAN+rVV10": [-5.2, -7.0, -8.2], "rev-vdW-DF2": [-6.9, -8.3, -9.3], "optB88-vdW": [-2.7, -5.0, -6.5], "spread": [4.2, 3.3, 2.8]}}, "reactions": [{"equation": "Mo(PhEt)₂ → C₁₆H₁₉Mo* + H*, by C–H scission"}, {"equation": "Mo(PhEt)₂ → Mo(PhEt)* + PhEt*"}, {"equation": "[C₆H₁₇N₂Si]* + Mo(PhEt)₂ → [C₆H₁₇N₂Si]Mo(PhEt)* + PhEt, where the inhibitor's group is in square brackets", "vibrations": "estimated", "over_its_transition_state_from_the_bound_molecule": {"log10_prefactor_per_second_at_250_C": 12.2, "log10_rate_constant_per_second": {"r²SCAN+rVV10": [-16.5, -11.0, -7.3], "rev-vdW-DF2": [-16.8, -11.3, -7.5], "optB88-vdW": [-16.6, -11.1, -7.3], "spread": [0.3, 0.3, 0.2]}}, "log10_rate_per_site_per_second_if_it_were_the_only_reaction": {"r²SCAN+rVV10": [-22.0, -18.0, -15.5], "rev-vdW-DF2": [-23.7, -19.6, -16.8], "optB88-vdW": [-21.1, -16.5, -13.9], "spread": [2.6, 3.1, 2.9]}}]}, "notes_on_the_results": {"doubts": ["The relaxation of the free precursor ran out of steps, with a largest force of 0.04 eV/Å."]}}, "on_the_layer_with_one_molecule_missing": {"doubts": ["Some of these results are doubtful; see the notes after them."], "the_layer_alone": {"room_above_the_roomiest_site_Å": 4.3, "work_function_eV": 2.73, "dipole_e_Å": 1.81}, "binding": {"value": {"quantity": "adsorption energy of the whole precursor, which is negative where it binds", "eV": {"r²SCAN+rVV10": -1.88, "optB88-vdW": -2.16, "rev-vdW-DF2": -1.71}, "agreement": "The slab's 3 methods with dispersion agree on the sign, and span 0.45 eV, or 24% of r²SCAN+rVV10's value."}, "held_by": "bonding of its Mo to the face's Mo, bonding of its H to the face's Mo and bonding of its C to the face's Mo", "shortest_distances_Å": {"its Mo to the face's Mo": 2.39}, "height_of_its_Mo_above_the_undisturbed_layer's_highest_heavy_atom_Å": -2.8, "bader_charge_of_the_bound_molecule_e": -0.47}, "reactions": [{"sort": "scission of one of its C–H bonds", "equation": "Mo(PhEt)₂ → C₁₆H₁₉Mo* + H*, by C–H scission"}], "not_searched": ["No further reaction was searched, since in the learned potential the precursor reacts freely with the face itself."], "rates": {"celsius": [150, 250, 350], "gas_pressure_Pa": 10, "log10_collisions_with_a_site_per_second": [4.2, 4.1, 4.1], "the_whole_molecule": {"vibrations": "estimated", "entropy_of_adsorption_J_per_mol_K_at_250_C_and_1_bar": -144, "desorption": {"log10_prefactor_per_second_at_250_C": 15.4, "arrhenius_activation_energy_eV_at_250_C": {"r²SCAN+rVV10": 1.95, "rev-vdW-DF2": 1.78, "optB88-vdW": 2.23}, "log10_rate_constant_per_second": {"r²SCAN+rVV10": [-7.8, -3.4, -0.3], "rev-vdW-DF2": [-5.8, -1.7, 1.1], "optB88-vdW": [-11.1, -6.0, -2.6], "spread": [5.3, 4.3, 3.7]}}, "log10_share_of_sites_taken_if_it_did_not_react": {"r²SCAN+rVV10": [0.0, 0.0, 0.0], "rev-vdW-DF2": [0.0, 0.0, 0.0], "optB88-vdW": [0.0, 0.0, 0.0], "spread": [0.0, 0.0, 0.0]}}, "reactions": [{"equation": "Mo(PhEt)₂ → C₁₆H₁₉Mo* + H*, by C–H scission"}]}, "notes_on_the_results": {"doubts": ["The relaxation of the free precursor ran out of steps, with a largest force of 0.04 eV/Å."]}}, "run_times": ["annealing of the layer with the learned potential PET-MAD and D3(BJ), 2 runs (140 to 166 atoms): 436 to 568 s each on 16 vCPUs (AMD EPYC).", "search for the precursor's poses on the layer with the learned potential PET-MAD and D3(BJ), 2 runs (177 to 203 atoms): 732 to 903 s each on 16 vCPUs (AMD EPYC).", "search for the precursor's reaction in the layer with the learned potential PET-MAD and D3(BJ), 4 runs (177 to 203 atoms): 2,538 to 2,866 s each on 16 vCPUs (AMD EPYC, Intel Xeon).", "r²SCAN+rVV10 relaxation of a molecule in the DFT code, with the learned potential PET-MAD choosing the steps, 2 runs (37 atoms): 326 to 359 s each on 16 vCPUs (AMD EPYC).", "r²SCAN+rVV10 single point of a molecule in the DFT code, with a search for lower electronic states (37 atoms): 54 s on 16 vCPUs (AMD EPYC).", "r²SCAN+rVV10 relaxation, with the learned potential PET-MAD choosing the steps, 12 runs (140 to 203 atoms): 88 to 4,252 s each on 16 vCPUs (AMD EPYC, Intel Xeon).", "anneals by molecular dynamics, and relaxations with a learned potential, and not DFT, 7 runs (177 to 203 atoms): 74 to 214 s each on one shared H100.", "r²SCAN+rVV10 single point, with a search for lower electronic states, 12 runs (140 to 203 atoms): 1,174 to 4,527 s each on 16 vCPUs (AMD EPYC, Intel Xeon).", "r²SCAN+rVV10 search for a saddle in the DFT code, with the learned potential PET-MAD choosing the steps, 7 runs (177 to 203 atoms): 648 to 7,779 s each on 16 vCPUs (AMD EPYC, Intel Xeon).", "r²SCAN+rVV10 relaxation of a molecule in the DFT code, with the learned potential PET-MAD choosing the steps (18 atoms): 35 s on 8 vCPUs (AMD EPYC).", "r²SCAN+rVV10 single point of a molecule in the DFT code, with a search for lower electronic states (18 atoms): 89 s on 8 vCPUs (Intel Xeon).", "rev-vdW-DF2 single point, with a search for lower electronic states, 12 runs (140 to 203 atoms): 657 to 2,260 s each on 16 vCPUs (AMD EPYC, Intel Xeon).", "optB88-vdW single point, with a search for lower electronic states, 12 runs (140 to 203 atoms): 553 to 3,153 s each on 16 vCPUs (AMD EPYC, Intel Xeon).", "rev-vdW-DF2 single point of a molecule in the DFT code, with a search for lower electronic states (37 atoms): 45 s on 16 vCPUs (Intel Xeon).", "optB88-vdW single point of a molecule in the DFT code, with a search for lower electronic states (37 atoms): 25 s on 16 vCPUs (AMD EPYC).", "rev-vdW-DF2 single point of a molecule in the DFT code, with a search for lower electronic states (18 atoms): 20 s on 8 vCPUs (AMD EPYC).", "optB88-vdW single point of a molecule in the DFT code, with a search for lower electronic states (18 atoms): 23 s on 8 vCPUs (AMD EPYC)."]}